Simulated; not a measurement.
{"formula": "Rb2NaMnO4", "space_group": "P2_1/m", "property": "surface energy and band edges", "of": {"face": "(0 1 0)", "termination": "O, with Rb2NaMnO2 at 1.36 Å beneath it as cut"}, "method": {"name": "r²SCAN+U (U = 1.7 eV on Mn) on a slab, with HSE06 for the band edges that are marked so", "program": "dft", "known_error": "Magnets with a gap are untested, and on ten faces of other crystals ionisation energies were on average 0.8 eV too low in r²SCAN and 0.4 eV off in HSE06, and up to 1.7 and 1.1 too low. No slab in those tests had a U."}, "notes": ["The slab was started in the crystal's magnetic order, and no other was tried at the face.", "The band edges are the crystal's own, and leave out the face's states in the gap.", "The moments are sizes, for each element's outermost atoms, however deep those lie. Each is within a sphere whose radius is about 0.4 of its atom's shortest bond, so a change in that bond at the face changes the value by that alone.", "The cut breaks 21.5 Rb–O (2.95 to 3.51 Å) and 4.3 Na–O (2.29 Å) bonds per nm², for the two new faces together.", "In the slab's middle, the orbitals that have a U started from the crystal's own filling. Near its faces they went on from a thinner slab's, which had started from that too. The free atoms were slightly shaken. The outer ions' other fillings weren't searched, and one may lie lower.", "The slab is bare and stoichiometric. A learned potential (PET-OMat) chose its cut and starting positions, from which r²SCAN+U relaxed it, with its middle held. A reconstruction may have been missed.", "The remaining notes are on the crystal's structure and ground state.", "In our tests on oxides, the gap in r²SCAN with a U missed measured ones by 0.5 eV on average, and was about as often too wide as too narrow.", "r²SCAN+U can choose the wrong magnetic order, or give one to a crystal that really has none."], "caution": "Some of these results are doubtful; see the notes after them.", "values": {"surface_energy_J_per_m2": 0.43, "ionisation_energy_eV": 4.81, "electron_affinity_eV": 2.6, "ionisation_energy_hse06_eV": 5.8, "electron_affinity_hse06_eV": 2.17, "gap_at_face_eV": 1.8, "filled_surface_states_above_valence_top_eV": 0.41, "tensile_surface_stress_averaged_over_directions_N_per_m": -0.1, "outer_atoms_move_out_from_slab_middle_A": {"O": -0.3}, "moment_within_spheres_of_topmost_atoms_μB": {"Mn": 1.54}, "their_moment_within_spheres_in_the_crystal_μB": {"Mn": 1.54}}, "structure": {"cell": {"a": 5.903, "b": 5.963, "c": 7.869, "beta": 92.45}, "sites": [["Rb", "2e", 0.1298, 0.25, 0.1749], ["Rb", "2e", 0.6953, 0.25, 0.489], ["Na", "2e", 0.6205, 0.25, 0.9702], ["Mn", "2e", 0.2015, 0.25, 0.7446], ["O", "2e", 0.2002, 0.25, 0.5307], ["O", "2e", 0.9338, 0.25, 0.8145], ["O", "4f", 0.3423, 0.0218, 0.8242]], "relaxed_in": "r²SCAN+U (U = 1.7 eV on Mn)", "starting_structure": "a measured one from the Crystallography Open Database", "slab": {"atoms": 48, "thickness_A": 17.9, "surface_cell": {"a": 5.9, "b": 7.87, "gamma": 87.6}}}, "ground_state": {"method": "r²SCAN+U", "program": "dft", "energy_above_hull_meV_per_atom": 0, "magnetic_order": "ferromagnetic", "kind_of_order_is_decided_in_this_method": false}, "notes_on_the_results": {"notes": ["In HSE06 the crystal and the slab may have their open shells in different states, so its band edges are less sure.", "The remaining notes are on the crystal's structure and ground state.", "The magnetic order is undecided, since the lowest states are too close to rank with confidence.", "The gap depends on the order: in r²SCAN+U and on the same k-points, another state, with opposed spins and no net moment, has a gap that is 0.18 eV wider."]}, "run_times": {"this_property": ["The learned potential PET-OMat, first guess at the structure, which DFT may not use (16 atoms): 11 s on 4 vCPUs (AMD EPYC).", "The learned potential PET-OMat, screening and relaxations of candidate slabs, 3 runs (at most 96 atoms): from 60 s (1 face) to 6.9 min (15 faces) on 16 vCPUs (Intel Xeon), summing to 9.0 min.", "r²SCAN+U relaxation in a fixed cell, 9 runs (spin-polarised): from 22 s (16 atoms, 60 k-points, 5 steps) to 2.5 min (80 atoms, 6 k-points, cell with vacuum, 6 steps) on 16 vCPUs (AMD EPYC), summing to 9.0 min.", "r²SCAN+U single point, 3 runs (16 atoms, 60 k-points, spin-polarised): 14 to 26 s each on 4 vCPUs (AMD EPYC), summing to 59 s.", "r²SCAN+U single point, 9 runs (spin-polarised, cell with vacuum): from 17 s (32 atoms, 6 k-points) to 1.9 min (80 atoms, 12 k-points) on 16 vCPUs (AMD EPYC), summing to 7.5 min.", "r²SCAN+U single point with band energies, 3 runs (12 k-points, spin-polarised, cell with vacuum): from 2.0 min (48 atoms, bands at 29 k-points) to 4.2 min (80 atoms, bands at 22 k-points) on 16 vCPUs (AMD EPYC), summing to 8.2 min.", "r²SCAN+U single point with band energies (16 atoms, 30 k-points, bands at 1 k-point, spin-polarised): 17 s on 4 vCPUs (AMD EPYC).", "HSE06 single point with band energies (16 atoms, 30 k-points, bands at 7 k-points, spin-polarised): 43 s on 16 vCPUs (AMD EPYC).", "HSE06 single point, 3 runs (6 k-points, spin-polarised, cell with vacuum): from 21 min (32 atoms) to 76 min (48 atoms) on 16 vCPUs (AMD EPYC), summing to 2.0 h.", "Together these used 42 vCPU-hours.", "These runs were for 3 cuts of its faces together."]}}